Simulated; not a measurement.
{"film": "amorphous In–Ga–Zn oxide (In:Ga:Zn = 2:1:3)", "defect": "an added O₂ molecule", "series": "O₂ molecules in amorphous In–Ga–Zn oxide (In:Ga:Zn = 2:1:3), from site to site", "method": "Plane-wave PAW DFT in our DFT code, at the one k-point (¼, ¼, ¼) and at the film's own fixed lattice. r²SCAN found the structures, with the middle of a smooth cutoff at 330 eV in the searches and then at 540 eV. HSE06, DD-PBE0 and HISS are single points at those structures, at 510 eV. DD-PBE0 has 1/ε∞ = 0.26 of exact exchange, by the film's calculated ε∞, and HISS is a double range-separated hybrid. An even number of electrons was relaxed without spin, and then tested for a lower magnetic state in r²SCAN, but not in the hybrids. \"HSE06, relaxed\" is no single point, but has each structure converged again in HSE06. At each charge DFT relaxed starting structures about the site. Where a first round of those gave a form of the wanted sort, with an even number of electrons, a learned potential proposed more. The lowest form of that sort was taken, which needn't be the lowest in the cell. Where hops were searched, it then settled, step by step, into any lower minimum that it reaches with its charge kept, either over less than 0.2 eV or, if that minimum is no hop away, by a way no higher than its lowest hop. The film wasn't annealed about it. The two added O stay bonded: as a molecule at 0, a superoxide at −1 and a peroxide at −2. Unlike other even forms, the molecule was relaxed with spin, as a triplet, and has to keep at least 1.4 of its spin of 2 on its own atoms. Two separate added O may lie lower, and so may the charge −4, as two oxide ions. The first starts lay within about 3.5 Å of the chosen O, and were followed wherever they relaxed to. No dispersion correction was added, which would lower a molecule's energy in the film. Its turning and rattling are treated as harmonic vibrations, which is crude in a wide void. A formation energy has the Fermi level at the same method's conduction edge, counts O from ½O₂ at rest, and has Kumagai and Oba's correction for a charge's images. A level (q/q′) is the Fermi level at which those charges' lowest forms tie. Unless they say otherwise, levels are counted from the same method's conduction edge in the perfect cell, with its atoms at rest, so a positive one is in the band. The valence edge is that cell's highest filled level, and a level under it means that the holes would rather be in the band. Two charges' forms may lie at different places, and what is calculated from both then includes the energy of that move. The edges are from a 2×2×2 mesh through Γ. Electrons that spread over more than a quarter of the atoms are the band's, and give no value. Atoms' charges and spins, lengths and harmonic wavenumbers are r²SCAN's, the last with all but the defect's own atoms held. A free energy adds the ideal gases, those atoms' modes and an O₂'s spin states, less the chosen O's three modes for each O of the film that those atoms include or replace, and no other change in the film's vibrations or edges. To see whether the glass itself had relaxed, each of r²SCAN's forms was undone and relaxed, which can miss a gain. A form one hop away wasn't, and may include one. It's the end of a hop that was recorded, and others may end lower. In, Ga and Zn count as bonded to O, F or N within 2.65, 2.35 and 2.5 Å, and to Cl within 0.35 more. Two anions are bonded within 2.1 Å, or 2.3 with Cl. A metal's count of O leaves out an added O₂. Its bond to O is broken or made if it passes that length by 0.15 Å on both sides. Coordinates are in Å from the middle of the defect's anions, or from the O that has most of a lone hole, as are a form's distances to the chosen site and to other forms. The film's change leaves out any atom that is added or taken out, with its bonds.", "film's_making": "The film is modelled by 7 cubic, periodic and stoichiometric cells of 162 atoms, with no surface and no hydrogen of their own. A learned potential cooled each from a melt, at 10 K/ps from 1,900 to 700 K, at no pressure. 3 more of this film's cells were dropped for beginning to crystallise. r²SCAN relaxed the cells to zero pressure, though a cube keeps a shear stress of about 1 GPa, and aged them: it put a vacancy (neutral, and +2) or a proton at each O, or a hydride beside each metal atom, relaxed, undid that and relaxed again, and kept any form that was over 0.04 eV lower with no O–O or metal–metal bond. A wider search can still find lower ones. A sputtered or ALD film isn't made so, and its structure may differ.", "known_errors": "At 30 sites of ten such defects in three compositions, r²SCAN's search was repeated with up to twice the starts and other random shakes. Of their 55 forms, 51 kept their energy within 0.05 eV. The other four differed by 0.3 to 0.5 eV (20 to 35% of r²SCAN's mean gap), two each way, so a search can miss a lower form. In cells four times as large, relaxed again in r²SCAN at the lower cutoff and with no new search, 55 formation energies moved by 0.13 eV, and 39 levels by 0.12 (root mean squares; both about 9% of that gap). Those of charged added O, of two holes and of two trapped electrons moved by up to 0.5. At the same structures, 16 r²SCAN levels differed in VASP by 0.04 eV, and 47 formation energies by 0.08 (root mean squares; 3 and 6% of that gap). From each method's conduction edge, 27 two-electron levels of added O, and of N, F or Cl in an O's place, lay on average 0.60 eV higher in r²SCAN than in the RPA with G₀W₀'s edge, and 0.42 higher in HSE06 (20 and 14% of G₀W₀'s gap). DD-PBE0's and HISS's differed from the RPA's by 2 and 4% of it (root mean squares).", "lab_check": "No energy or level of this defect in an amorphous film was compared with a measurement, so those and their trends with composition are unchecked. We found no sound measured energy of a peroxide of In, Ga or Zn. In crystals, the enthalpies of making Li₂O₂, SrO₂ and BaO₂ from their metals' oxides and O₂ were compared with measured ones, at 298 K and with r²SCAN's harmonic modes. HSE06's were too high by 0.29 eV for each added O (a root mean square; 49% of their size), which misses our bar of 0.2 eV, DD-PBE0's by 49%, HISS's by 41% and r²SCAN's by 27%. HSE06's changes between metals were off by 17% of the measured changes, within our bar of 50%. HSE06's gap of amorphous InGaZnO₄ is 21% under measured ones, and DD-PBE0's and HISS's are 8 to 9% over.", "cell": {"atoms": "In24 Ga12 Zn36 O90", "side_Å": 12.63, "film's_density_g/cm³": 6.06}, "site": "cell 4, site 134, an O that was chosen beside its cell's widest void, though its defect then led to a lower form of the cell", "cell's_gap_eV": {"r²SCAN": 1.21, "HSE06": 2.32, "DD-PBE0": 3.1, "HISS": 3.21, "HSE06, relaxed": 2.39}, "calculated_static_permittivity_in_the_correction": 14.4, "charges": [{"charge": "0", "starting_structures": "29, of which 11 shared their charge with a band, or had another spin on the molecule", "it_is": "a triplet O₂ molecule", "bonds": ["O–O at 1.237 Å"], "its_anions": [{"atom": "O", "its_metals_(and_how_many_O_each_has)": "none", "Bader_charge_e": -0.06, "spin": 0.91}, {"atom": "O", "its_metals_(and_how_many_O_each_has)": "Zn at 2.39 Å (4 O)", "Bader_charge_e": -0.22, "spin": 0.73}], "from_the_chosen_site_Å": 2.93, "film's_change": {"furthest_move": "O by 2.21 Å", "move_over_0.5_Å": "7 O, 1 In and 1 Ga", "bonds_broken": "4 In–O, 2 Ga–O and 1 Zn–O", "bonds_made": "4 In–O and 3 Ga–O"}, "atoms_within_3.5_Å_xyz": "O 0.20 -0.25 -0.53; O -0.20 0.25 0.53; O 1.53 -2.11 0.35; Zn -2.10 1.40 -0.86; Zn -2.11 -0.44 1.80; O -2.06 -0.24 -1.89; O 0.70 1.43 -2.36; O 2.29 1.59 0.60; Zn 0.99 -1.68 2.11; In 2.91 -0.45 -0.05; Zn 0.72 2.82 0.50; O -1.08 2.90 -0.08; Zn -2.22 -1.95 -1.01; Zn -0.55 0.21 -3.08; O -2.96 1.06 0.86; O -0.75 -1.50 2.79", "its_own_atoms'_wavenumbers_cm⁻¹": [1353, 263, 222, 174, 128, 79], "formation_energy_eV": {"r²SCAN": 0.92, "HSE06": 1.62, "DD-PBE0": 1.61, "HISS": 1.57, "HSE06, relaxed": 1.57}, "to_add_for_a_free_energy_eV": {"against": "0.2 bar of O₂", "100 °C": 0.63}}, {"charge": "−1", "starting_structures": "16, of which 2 shared their charge with a band, or had another spin on the molecule", "it_is": "a superoxide ion", "bonds": ["O–O at 1.338 Å"], "its_anions": [{"atom": "O", "its_metals_(and_how_many_O_each_has)": "In at 2.34 Å (5 O)", "Bader_charge_e": -0.36, "spin": 0.52}, {"atom": "O", "its_metals_(and_how_many_O_each_has)": "Zn at 2.18 Å (4 O), Zn at 2.47 Å (4 O)", "Bader_charge_e": -0.49, "spin": 0.35}], "from_the_chosen_site_Å": 2.83, "film's_change": {"furthest_move": "O by 2.27 Å", "move_over_0.5_Å": "7 O, 1 Ga and 1 In", "bonds_broken": "4 In–O, 2 Ga–O and 1 Zn–O", "bonds_made": "5 In–O and 3 Ga–O"}, "atoms_within_3.5_Å_xyz": "O 0.31 -0.37 -0.47; O -0.31 0.37 0.47; Zn -2.05 -0.39 1.54; Zn -2.04 1.33 -1.01; In 2.65 -0.38 -0.29; Zn 0.95 -1.78 1.91; Zn 0.64 2.70 0.34; O 1.63 -2.31 0.22; O 2.30 1.64 0.50; O 0.68 1.38 -2.51; O -2.09 -0.29 -2.06; O -1.15 2.92 -0.25; O -0.75 -1.52 2.65; Zn -2.20 -1.97 -1.16; Zn -0.54 0.12 -3.19; O -3.05 1.10 0.66; O 2.57 -0.54 2.09; O -1.03 1.55 2.95", "its_own_atoms'_wavenumbers_cm⁻¹": [1116, 353, 296, 196, 133, 123], "highest_filled_Kohn–Sham_level,_where_it's_over_the_valence_edge_and_lies_at_the_defect,_from_the_conduction_edge_eV": {"r²SCAN": -0.5, "HSE06": -1.74, "DD-PBE0": -2.55, "HISS": -2.79}, "formation_energy_eV": {"r²SCAN": 0.49, "HSE06": 0.83, "DD-PBE0": 0.46, "HISS": 0.22}, "of_which_the_images'_correction_in_r²SCAN_eV": 0.06, "to_add_for_a_free_energy_eV": {"against": "0.2 bar of O₂"}}, {"charge": "−2", "starting_structures": "41", "it_is": "a peroxide ion", "bonds": ["O–O at 1.477 Å"], "its_anions": [{"atom": "O", "its_metals_(and_how_many_O_each_has)": "In at 2.17 Å (5 O), In at 2.22 Å (5 O)", "Bader_charge_e": -0.69}, {"atom": "O", "its_metals_(and_how_many_O_each_has)": "Zn at 1.93 Å (3 O), In at 2.16 Å (5 O)", "Bader_charge_e": -0.71}], "from_the_chosen_site_Å": 5.07, "film's_change": {"furthest_move": "O by 2.67 Å", "move_over_0.5_Å": "4 O", "bonds_broken": "1 In–O and 1 Zn–O", "bonds_made": "1 In–O, 1 Ga–O and 2 Zn–O"}, "atoms_within_3.5_Å_xyz": "O 0.56 0.41 -0.25; O -0.56 -0.41 0.25; Zn -1.74 -0.86 -1.22; In 0.42 1.96 1.25; In -0.09 -1.35 2.13; In 2.42 -0.79 -0.51; O 1.08 0.39 2.57; O 1.52 -2.34 0.76; O 1.30 -1.64 -2.10; O -1.61 2.35 0.86; O -1.29 -2.75 -1.04; O 1.33 3.00 -0.39; Zn 0.54 -3.21 -0.64; Zn 0.33 -0.46 -3.29; O -1.63 -0.16 -3.04", "its_own_atoms'_wavenumbers_cm⁻¹": [892, 540, 453, 302, 260, 203], "highest_filled_Kohn–Sham_level,_where_it's_over_the_valence_edge_and_lies_at_the_defect,_from_the_conduction_edge_eV": {"r²SCAN": -0.7, "HSE06": -1.81, "DD-PBE0": -2.6, "HSE06, relaxed": -1.75}, "formation_energy_eV": {"r²SCAN": 0.07, "HSE06": 0.11, "DD-PBE0": -0.6, "HISS": -0.9, "HSE06, relaxed": 0.04}, "of_which_the_images'_correction_in_r²SCAN_eV": 0.36, "to_add_for_a_free_energy_eV": {"against": "0.2 bar of O₂", "100 °C": 0.76}}], "between_the_charges'_forms_in_r²SCAN_Å": {"0 and −1": 0.2, "0 and −2": 6.4, "−1 and −2": 6.5}, "levels_from_the_conduction_edge_eV": {"(0/−2)": {"r²SCAN": -0.43, "HSE06": -0.75, "DD-PBE0": -1.1, "HISS": -1.24, "HSE06, relaxed": -0.76}, "(0/−1)": {"r²SCAN": -0.43, "HSE06": -0.79, "DD-PBE0": -1.15, "HISS": -1.35}, "(−1/−2)": {"r²SCAN": -0.42, "HSE06": -0.72, "DD-PBE0": -1.06, "HISS": -1.12}}, "correlation_energy_U,_the_second_electron's_level_less_the_first's_eV": {"r²SCAN": 0.02, "HSE06": 0.07, "DD-PBE0": 0.08, "HISS": 0.23}, "stablest_of_these_charges_at_the_conduction_edge,_before_any_hop": {"r²SCAN": "−2", "HSE06": "−2", "DD-PBE0": "−2", "HISS": "−2", "HSE06, relaxed": "−2"}, "those_methods_agree_on_it": true, "notes": ["Adding this defect and undoing it lowered the cell by 0.18 eV in r²SCAN, so the search began again from the lower cell, in which the chosen O may have moved, and all values are counted from that.", "At charge 0, a lower form was kept from the search before that. Its film's change may include the difference between the two cells.", "At charge −2, a lower form was kept from the search before that. Its film's change may include the difference between the two cells.", "At charge 0, the film doesn't go back once the defect is undone, but in r²SCAN stays 0.18 eV over where it began.", "At charge −1, relaxing in HSE06 led to another structure, with a move of 0.6 Å, so that has no value.", "At charge −1, the film doesn't go back once the defect is undone, but in r²SCAN stays 0.18 eV over where it began."], "note_on_the_runs": "A run of rough relaxations has up to four, with the time of all and the steps of the longest.", "run_times": ["rough r²SCAN relaxations of a search, in our DFT code, 14 runs (164 atoms): 560 to 1,453 s each on 8 vCPUs (AMD EPYC, Intel Xeon).", "rough r²SCAN relaxations of a search, in our DFT code, 56 runs (162 to 164 atoms): 69 to 2,256 s each on 4 vCPUs (AMD EPYC, Intel Xeon).", "relaxations with a learned potential, and not DFT, 4 runs (164 atoms): 6 to 9 s each on one shared H100.", "r²SCAN relaxation and single point, in our DFT code, 6 runs (162 to 164 atoms): 142 to 974 s each on 8 vCPUs (AMD EPYC, Intel Xeon).", "r²SCAN relaxation and single point, in our DFT code (164 atoms): 1,199 s on 16 vCPUs (Intel Xeon).", "single points in HSE06, DD-PBE0, HISS, with the search for lower states, in our DFT code, 5 runs (162 to 164 atoms): 40 to 253 s each on one H100.", "HSE06 relaxation and single point, in our DFT code, 5 runs (162 to 164 atoms): 21 to 84 s each on one H100.", "r²SCAN force constants by finite differences, in our DFT code, 5 runs (162 to 164 atoms): 359 to 1,538 s each on 8 vCPUs (AMD EPYC, Intel Xeon).", "the molecule O₂ in each method, in our DFT code (2 atoms): 46 s on one H200.", "rough r²SCAN relaxations of a search, in our DFT code (162 atoms): 7 s on one H200.", "single points in r²SCAN, HSE06, DD-PBE0, HISS, with the search for lower states, in our DFT code (162 atoms): 107 s on one H100.", "single points in HSE06, with the search for lower states, in our DFT code (162 atoms): 34 s on one H100.", "r²SCAN relaxation and single point, in our DFT code (162 atoms): 18 s on one H200."]}